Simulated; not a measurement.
{"series": "CH3CH(CH3)CH3* → CH3CH(CH2)CH3* + H* (CH3CH(CH2)CH3 is isobutyl, C4H9) on γ-TiAl(110)", "what_changes": "the layer that covers the face", "about": "These values are gathered from the members' own records, and the series may have further members that aren't given here. A pair of members is compared in the methods that have both. The methods disagree on it if two put it in opposite orders, each by more than any stated margin, and it's otherwise too close to tell if one is within that margin. Signs are counted likewise. A percentage is null where the mean size is within the margin. Agreement between methods doesn't show that they're right.", "quantities": [{"quantity": "the top above the free molecule, in eV", "methods_and_checks": ["Plane-wave PAW DFT. rev-vdW-DF2 made the structures and vibrations, from starts that learned potentials proposed, and r²SCAN+rVV10, optB88-vdW and RPBE are single points on those structures. optB88-vdW is close kin to rev-vdW-DF2, so their agreement shows little. RPBE has no dispersion, so it binds large fragments too weakly, to the slab and to each other. A star marks what is adsorbed. Energies are electronic, with no zero-point energy unless they say so. PET-MAD ran with D3 dispersion. A covered cell keeps its whole layer, and no barrier to getting through that is counted. Against 15 barriers of small molecules on Ru, Rh, Ir and NiAl, derived from measurements (three are those of functionals that match molecular beams, one of them RPBE), the mean absolute error was 0.41 eV (46% of the mean size) in rev-vdW-DF2, 0.50 (55%) in r²SCAN+rVV10, 0.35 (39%) in optB88-vdW and 0.16 (18%) in RPBE. On average rev-vdW-DF2 put the 7 from the gas 0.56 eV (77%) too low, the 5 splittings on the surface 0.29 eV (31%) too low and the 3 recombinations 0.28 eV (22%) too high. In rev-vdW-DF2, 29 differences between them of over 0.2 eV (0.87 on average) were 58% off, and 86% had the right sign. So rev-vdW-DF2 missed our pass mark (0.2 eV and 25%, with differences under 50% off and 85% right in sign). RPBE met it. Trends between faces are barely tested. No measured case had a halogen, a precursor or a large ligand, or was on Mo or a silicide. That check is of clean faces. Among spectators only two values were checked, water's binding among O on Ru and CO's barrier to burning among O on Rh (with 0.44 of a layer, against the measured 0.5), and the mean absolute error was 0.18 eV (20% of the mean size) in rev-vdW-DF2, 0.33 (37%) in r²SCAN+rVV10, 0.18 (21%) in optB88-vdW and 0.27 (30%) in RPBE. These are too few for a pass."], "members": [{"member": "none", "rev-vdW-DF2": 1.22, "r²SCAN+rVV10": 1.27, "optB88-vdW": 1.21, "RPBE": 1.97}, {"member": "Al(CH3)*, 6 in the cell, or 4.4 a nm²", "rev-vdW-DF2": 1.43, "r²SCAN+rVV10": 1.54, "optB88-vdW": 1.32, "RPBE": 2.64}], "agreement": {"margin": 0.05, "all methods but RPBE": {"on_each_member's_sign": {"agree": 2, "disagree": 0}, "on_each_pair's_order": {"agree": 1, "disagree": 0}}, "all methods": {"on_each_member's_sign": {"agree": 2, "disagree": 0}, "on_each_pair's_order": {"agree": 1, "disagree": 0}}, "r²SCAN+rVV10 against rev-vdW-DF2": {"on_each_member's_sign": {"agree": 2, "disagree": 0}, "on_each_pair's_order": {"agree": 1, "disagree": 0}, "mean_difference": 0.08, "mean_absolute_difference_as_percent_of_the_mean_size": 6.0, "mean_absolute_difference_in_changes_between_members_as_percent_of_their_mean_size": 28.6}, "optB88-vdW against rev-vdW-DF2": {"on_each_member's_sign": {"agree": 2, "disagree": 0}, "on_each_pair's_order": {"agree": 1, "disagree": 0}, "mean_difference": -0.06, "mean_absolute_difference_as_percent_of_the_mean_size": 4.5, "mean_absolute_difference_in_changes_between_members_as_percent_of_their_mean_size": 47.6}, "RPBE against rev-vdW-DF2": {"on_each_member's_sign": {"agree": 2, "disagree": 0}, "on_each_pair's_order": {"agree": 1, "disagree": 0}, "mean_difference": 0.98, "mean_absolute_difference_as_percent_of_the_mean_size": 74.0, "mean_absolute_difference_in_changes_between_members_as_percent_of_their_mean_size": 219.0}}}]}